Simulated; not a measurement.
{"formula": "K5NpO4(O2)2", "space_group": "I-4", "property": "effective masses", "method": {"name": "r²SCAN without spin–orbit coupling or phonons, as the bare bands' conductivity masses, averaged over each edge's carriers at 300 K", "program": "The DFT code and BoltzTraP2 26.3.1"}, "notes": ["A carrier's mass is the harmonic mean over directions.", "The distance to the next band is the least at one k-point, among the states within 0.1 eV of the edge.", "A density-of-states mass gives the effective density of states at 300 K, and can lie under the conductivity mass where a band isn't parabolic.", "Values are capped at 50 mₑ. A heavier mass is only rough, and the interpolation's noise can make it far too light.", "In reality an actinide's 5f bands are much changed by spin–orbit coupling and by correlation, which are left out, so the figures for any edge that is made of them are only a rough guide.", "Coordinates of k are in the reciprocal axes of the conventional cell.", "The remaining notes are on the crystal's structure and ground state.", "Where empty 5f levels set the gap, that in r²SCAN can be far narrower than a hybrid functional's, and we haven't tested it against measurement.", "With spin–orbit coupling a gap in r²SCAN is usually too narrow, so it needn't be nearer the real one than the gap without."], "caution": "Some of these results are doubtful; see the notes after them.", "values": {"electron_mass_mₑ": "over 50", "electron_masses_by_direction_mₑ": {"in the ab plane": "over 50", "along c": "over 50"}, "electron_density_of_states_mass_mₑ": 32, "effective_density_of_conduction_states_at_300_K_per_cm3": 4.5e+21, "conduction_bottom_at": "zone-boundary point k = (0, 0, 1)", "distance_to_the_next_conduction_band_eV": 0.63, "hole_mass_mₑ": 22, "hole_masses_by_direction_mₑ": {"in the ab plane": 25, "along c": 18}, "hole_density_of_states_mass_mₑ": 21, "effective_density_of_valence_states_at_300_K_per_cm3": 2.4e+21, "valence_top_at": "zone-boundary point k = (0.5, 0, 0.5)", "distance_to_the_next_valence_band_eV": 0.0}, "structure": {"cell": {"a": 7.572, "c": 8.038}, "sites": [["K", "2a", 0, 0, 0], ["K", "8g", 0.0995, 0.2229, 0.6466], ["Np", "2c", 0, 0.5, 0.25], ["O", "8g", 0.0313, 0.4094, 0.9716], ["O", "8g", 0.0755, 0.25, 0.2722]], "relaxed_in": "r²SCAN", "starting_structure": "a calculated one from the Alexandria database"}, "ground_state": {"method": "r²SCAN", "program": "dft", "energy_above_hull_meV_per_atom": 61, "magnetic_order": "none"}, "notes_on_the_results": {"notes": ["Electrons, whose edge lies at the zone-boundary point k = (0, 0, 1): 300 mₑ in the ab plane and 260 along c, with a harmonic mean of 290. Their density-of-states mass, with all bands and valleys, is 31.8 mₑ. At the edge's own wavevector, the next band lies 0.71 eV higher. Among the states within 0.1 eV of the edge, that vertical distance falls to about 0.63 eV.", "The gap of these bands, 1.41 eV, is well under HSE06's with spin–orbit coupling, 2.45, so their edges may be other states than the real ones, or have other shapes."], "on_the_method": {"known_error": "We have no test on bands as narrow as its electrons' and holes', whose masses depend strongly on the functional, and whose real carriers often hop as small polarons."}}, "run_times": {"this_property": ["r²SCAN single point with band energies (14 atoms, 45 k-points, bands at 36 k-points): 16 s on 4 vCPUs (AMD EPYC).", "r²SCAN single point with band energies, 3 runs (14 atoms, 45 k-points): from 9 s (bands at 137 k-points) to 18 s (bands at 320 k-points) on 16 vCPUs (AMD EPYC), summing to 44 s.", "BoltzTraP2, band interpolation and Boltzmann transport (14 atoms, 5 bands, 133 irreducible k-points): 5 s on 4 vCPUs (AMD EPYC).", "Together these used 13 vCPU-minutes."]}}